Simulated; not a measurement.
{"material": "amorphous Si₀.₇Ge₀.₃O₂ on GaN", "family": "amorphous insulators on GaN and silicon carbide", "design": {"channel": "GaN", "host": "Si", "guest": "Ge", "share": 0.3, "nitrogen": 0}, "what": "one cell of amorphous Si₀.₇Ge₀.₃O₂", "formula": "Ge12O80Si28", "method": "Quenched from the melt with the learned potential PET-MAD, which also gave the vibrations, and relaxed with its cell in r²SCAN (our DFT code). The gap with vibrations is from one snapshot, so its difference from the gap at rest is noisy. A gap is at Γ. It passes over one filled level for every 20 anions, and up to as many empty ones that are spread over fewer than ten atoms. The optical permittivity is from r²SCAN in VASP.", "check_against_measurements": {"summary": "Barriers for holes were compared with 18 photoemission values from three groups, mostly of simple oxides on GaN. A change of insulator within one group's values was 0.63 eV off, against 1.03 eV for predicting no change, but among the metal oxides alone it was hardly better than predicting no change. Barriers for electrons failed the same check (1.6 eV off, no better than no change), and oxynitrides, the interface's own dipole and the other properties are unchecked.", "properties": {"barrier for holes": {"bar": "missed, with an error in a change of 0.63 eV, where 0.5 was allowed and predicting no change gives 1.03", "least_change_taken_as_resolved": "0.65 eV"}}, "failed": {"barrier for electrons": "an error in a change of 1.63 eV, against a bar of 0.50 and 1.60 for predicting no change"}}, "known_limit": "Against 12 measured cases on GaN and SiC, ten of this method's conduction edges were within about 0.8 eV, as often high as low. MgO's was about 3 eV too low, and that of an oxide of Al and Ti 1.5 eV too high. So a change in the barrier for electrons between insulators was no better than predicting none.", "caveats": ["By our own rule, a cell is partly crystallised if its cations' strongest Bragg peak is over half a perfect crystal's. Glassy ones have 0.15 to 0.4 of it, and some lie between.", "The hybrid's gaps of these glasses can miss those of real films by about 2 eV either way. Silica's is 9.9 eV against a measured 8.9 (Afanas'ev and Stesmans, 2000), and MgO's barriers on GaN are 2.3 eV for holes and 0.1 for electrons, against a measured 1.2 and 2.8 (Supardan and colleagues, 2019)."], "quench_ps": 13.8, "partly_crystallised": false, "density_g_cm3": 2.546, "optical_permittivity_zz": 2.176, "gap_ev": {"r2scan": 3.855, "hse06": 5.078, "dielectric_dependent_pbe0": 8.141, "dielectric_dependent_pbe0_with_vibrations": 7.959}, "cations": {"Ge": {"anions_around": 4.083, "median_bond_angstrom": 1.74}, "Si": {"anions_around": 4.0, "median_bond_angstrom": 1.621}}, "largest_force_left_ev_angstrom": 0.041, "structure_from_learned_potential": {"lattice_angstrom": [[12.499, 0.0, 0.0], [0.0, 12.499, 0.0], [0.0, 0.0, 12.499]], "sites_fractional": [["O", 0.9756, 0.0348, 0.0193], ["Si", 0.9717, 0.0984, 0.9086], ["Si", 0.1591, 0.9217, 0.3873], ["Ge", 0.0892, 0.4887, 0.3769], ["O", 0.3057, 0.7647, 0.6318], ["O", 0.0005, 0.2265, 0.9193], ["O", 0.1468, 0.4878, 0.7363], ["O", 0.6633, 0.7852, 0.5466], ["O", 0.0374, 0.1142, 0.2444], ["Si", 0.2106, 0.6918, 0.3303], ["O", 0.027, 0.9294, 0.3922], ["Si", 0.7873, 0.463, 0.1722], ["O", 0.2419, 0.3545, 0.6098], ["O", 0.5855, 0.0498, 0.9857], ["Si", 0.9687, 0.3113, 0.8286], ["Si", 0.745, 0.054, 0.4072], ["O", 0.8341, 0.1392, 0.1325], ["Si", 0.1834, 0.3334, 0.2275], ["O", 0.6161, 0.7545, 0.7521], ["Si", 0.705, 0.5257, 0.3949], ["O", 0.4115, 0.5395, 0.0956], ["O", 0.2229, 0.249, 0.3214], ["O", 0.3213, 0.5532, 0.593], ["O", 0.9945, 0.6571, 0.7482], ["O", 0.776, 0.9652, 0.0359], ["O", 0.7851, 0.506, 0.2929], ["Si", 0.7415, 0.2262, 0.1174], ["O", 0.6087, 0.4396, 0.4046], ["Si", 0.6673, 0.5431, 0.9798], ["O", 0.8567, 0.0904, 0.3559], ["O", 0.6974, 0.5297, 0.1053], ["O", 0.6573, 0.0047, 0.3276], ["Si", 0.561, 0.2216, 0.711], ["O", 0.9143, 0.4715, 0.6592], ["O", 0.6373, 0.8628, 0.9283], ["O", 0.2, 0.8938, 0.5068], ["O", 0.4722, 0.6813, 0.5222], ["O", 0.8019, 0.7484, 0.8433], ["Ge", 0.9367, 0.7308, 0.8536], ["Si", 0.3716, 0.0456, 0.1441], ["O", 0.3778, 0.3852, 0.9547], ["O", 0.0502, 0.0475, 0.8194], ["O", 0.2804, 0.6852, 0.438], ["Si", 0.3476, 0.5267, 0.2094], ["Si", 0.6341, 0.8429, 0.6581], ["O", 0.7825, 0.5163, 0.499], ["Ge", 0.1773, 0.1324, 0.2459], ["Ge", 0.577, 0.7361, 0.4485], ["Si", 0.3452, 0.6732, 0.5473], ["O", 0.8436, 0.3003, 0.7991], ["O", 0.476, 0.3109, 0.7538], ["O", 0.2803, 0.6345, 0.2356], ["O", 0.73, 0.9201, 0.7026], ["Ge", 0.0132, 0.5217, 0.74], ["O", 0.2497, 0.2994, 0.8099], ["O", 0.2067, 0.0344, 0.3534], ["Si", 0.1788, 0.359, 0.7212], ["Ge", 0.5599, 0.9271, 0.2647], ["O", 0.6426, 0.2739, 0.6249], ["O", 0.7786, 0.9663, 0.4982], ["O", 0.5284, 0.822, 0.3508], ["O", 0.7323, 0.2563, 0.9906], ["Ge", 0.3817, 0.289, 0.8559], ["Ge", 0.9014, 0.521, 0.9732], ["O", 0.4896, 0.29, 0.3225], ["Si", 0.2479, 0.8821, 0.6241], ["Si", 0.7476, 0.2248, 0.5652], ["O", 0.9854, 0.4576, 0.4652], ["O", 0.9802, 0.4437, 0.8715], ["O", 0.6543, 0.6428, 0.3809], ["O", 0.5277, 0.9128, 0.6379], ["O", 0.4107, 0.3969, 0.4836], ["O", 0.6385, 0.179, 0.8072], ["O", 0.1864, 0.8173, 0.3109], ["O", 0.904, 0.9447, 0.1985], ["Si", 0.4656, 0.4408, 0.0306], ["Ge", 0.9631, 0.0163, 0.305], ["O", 0.7761, 0.5072, 0.9142], ["O", 0.4379, 0.9887, 0.2415], ["O", 0.641, 0.6633, 0.9469], ["O", 0.9012, 0.482, 0.1052], ["O", 0.4582, 0.9815, 0.8248], ["Si", 0.0376, 0.9349, 0.7552], ["O", 0.2451, 0.047, 0.1544], ["Ge", 0.512, 0.2478, 0.1925], ["Ge", 0.7608, 0.2041, 0.8647], ["O", 0.0562, 0.3081, 0.7321], ["Si", 0.4518, 0.999, 0.6967], ["O", 0.4154, 0.1663, 0.9096], ["Si", 0.8735, 0.0202, 0.099], ["O", 0.7001, 0.1633, 0.462], ["O", 0.5222, 0.3623, 0.1152], ["O", 0.3958, 0.9911, 0.028], ["O", 0.3323, 0.9767, 0.6535], ["Si", 0.4851, 0.4076, 0.3774], ["O", 0.961, 0.6467, 0.9648], ["O", 0.0974, 0.6252, 0.3461], ["Si", 0.8797, 0.4395, 0.5362], ["O", 0.5625, 0.4761, 0.9507], ["O", 0.9991, 0.8522, 0.8499], ["O", 0.2138, 0.4616, 0.4341], ["O", 0.8468, 0.0937, 0.8658], ["Si", 0.6499, 0.9438, 0.027], ["O", 0.0788, 0.4056, 0.2671], ["O", 0.2732, 0.4226, 0.1958], ["Ge", 0.8209, 0.9948, 0.6276], ["O", 0.7694, 0.3368, 0.1773], ["O", 0.9486, 0.9497, 0.6613], ["Si", 0.6749, 0.7579, 0.8672], ["O", 0.6333, 0.1809, 0.1727], ["O", 0.834, 0.3179, 0.538], ["O", 0.4351, 0.5022, 0.3033], ["Si", 0.2978, 0.4415, 0.5292], ["O", 0.8079, 0.1348, 0.6412], ["O", 0.4937, 0.1192, 0.6675], ["Si", 0.464, 0.049, 0.935], ["O", 0.1493, 0.8923, 0.7089], ["O", 0.4106, 0.1705, 0.1427], ["O", 0.1573, 0.2458, 0.1382], ["O", 0.6077, 0.8917, 0.138]]}, "structure_after_r2scan": {"lattice_angstrom": [[12.019, 0.257, 0.016], [0.257, 12.542, 0.05], [0.016, 0.05, 12.718]], "sites_fractional": [["O", 0.9938, 0.0282, 0.9982], ["Si", 0.9808, 0.0947, 0.8913], ["Si", 0.1525, 0.9224, 0.3902], ["Ge", 0.0932, 0.4923, 0.3919], ["O", 0.3264, 0.7657, 0.622], ["O", 0.0101, 0.2211, 0.9009], ["O", 0.1431, 0.491, 0.7225], ["O", 0.6684, 0.7784, 0.5614], ["O", 0.0143, 0.1338, 0.283], ["Si", 0.2074, 0.6918, 0.3374], ["O", 0.0147, 0.9325, 0.3952], ["Si", 0.7998, 0.4597, 0.1657], ["O", 0.254, 0.3552, 0.6065], ["O", 0.5852, 0.0531, 0.9923], ["Si", 0.9695, 0.3106, 0.8168], ["Si", 0.7199, 0.0551, 0.405], ["O", 0.8535, 0.1381, 0.1137], ["Si", 0.172, 0.3375, 0.2355], ["O", 0.6142, 0.7684, 0.7688], ["Si", 0.7206, 0.5285, 0.3835], ["O", 0.4055, 0.536, 0.0977], ["O", 0.2187, 0.2497, 0.3242], ["O", 0.3289, 0.5523, 0.5907], ["O", 0.9717, 0.659, 0.7422], ["O", 0.7864, 0.961, 0.0355], ["O", 0.803, 0.5043, 0.2836], ["Si", 0.7526, 0.2254, 0.11], ["O", 0.6228, 0.4447, 0.3905], ["Si", 0.6643, 0.5412, 0.9816], ["O", 0.8097, 0.043, 0.3132], ["O", 0.701, 0.528, 0.1042], ["O", 0.5987, 0.03, 0.3582], ["Si", 0.5563, 0.2244, 0.7088], ["O", 0.8967, 0.474, 0.6657], ["O", 0.6219, 0.8575, 0.9605], ["O", 0.1995, 0.8963, 0.5072], ["O", 0.4902, 0.6629, 0.5165], ["O", 0.7967, 0.7531, 0.8805], ["Ge", 0.9347, 0.7314, 0.8557], ["Si", 0.3561, 0.0414, 0.1466], ["O", 0.3664, 0.3964, 0.9497], ["O", 0.0558, 0.0412, 0.7989], ["O", 0.2918, 0.6856, 0.435], ["Si", 0.3408, 0.5219, 0.2102], ["Si", 0.639, 0.844, 0.6678], ["O", 0.7949, 0.5166, 0.4885], ["Ge", 0.1595, 0.1393, 0.2555], ["Ge", 0.592, 0.7345, 0.4543], ["Si", 0.3585, 0.6684, 0.5425], ["O", 0.8384, 0.3012, 0.7948], ["O", 0.4729, 0.3183, 0.755], ["O", 0.2681, 0.6297, 0.2389], ["O", 0.7425, 0.9152, 0.7041], ["Ge", 0.0036, 0.5248, 0.7361], ["O", 0.2434, 0.3032, 0.8059], ["O", 0.1998, 0.0324, 0.3519], ["Si", 0.1785, 0.3621, 0.7104], ["Ge", 0.5443, 0.9321, 0.2776], ["O", 0.6382, 0.2709, 0.6199], ["O", 0.763, 0.9722, 0.4976], ["O", 0.5336, 0.8233, 0.3626], ["O", 0.7306, 0.2578, 0.9865], ["Ge", 0.3777, 0.2971, 0.8571], ["Ge", 0.911, 0.5197, 0.9683], ["O", 0.5043, 0.2894, 0.3209], ["Si", 0.2541, 0.8785, 0.6204], ["Si", 0.7517, 0.2256, 0.5625], ["O", 0.007, 0.4516, 0.494], ["O", 0.9831, 0.4396, 0.8634], ["O", 0.6748, 0.6506, 0.3763], ["O", 0.5328, 0.9226, 0.6443], ["O", 0.4309, 0.3963, 0.4839], ["O", 0.6356, 0.1775, 0.8036], ["O", 0.1799, 0.8169, 0.3164], ["O", 0.9472, 0.9478, 0.1786], ["Si", 0.4586, 0.4369, 0.0304], ["Ge", 0.9514, 0.014, 0.2995], ["O", 0.7787, 0.5134, 0.9142], ["O", 0.4098, 0.9582, 0.2342], ["O", 0.6201, 0.658, 0.9481], ["O", 0.9154, 0.477, 0.0969], ["O", 0.4551, 0.9944, 0.8284], ["Si", 0.0397, 0.926, 0.7444], ["O", 0.2246, 0.059, 0.1551], ["Ge", 0.5161, 0.2398, 0.1948], ["Ge", 0.7591, 0.2056, 0.8626], ["O", 0.0535, 0.3109, 0.7162], ["Si", 0.4478, 0.0066, 0.7014], ["O", 0.4143, 0.1783, 0.92], ["Si", 0.8938, 0.017, 0.0832], ["O", 0.7157, 0.1749, 0.4522], ["O", 0.5081, 0.347, 0.1092], ["O", 0.3843, 0.0006, 0.0274], ["O", 0.3273, 0.9781, 0.6565], ["Si", 0.4969, 0.4068, 0.3728], ["O", 0.9792, 0.6389, 0.9548], ["O", 0.0929, 0.6299, 0.3678], ["Si", 0.8847, 0.4369, 0.5436], ["O", 0.5639, 0.4661, 0.9567], ["O", 0.9927, 0.8524, 0.8403], ["O", 0.23, 0.4616, 0.4297], ["O", 0.8484, 0.0928, 0.8603], ["Si", 0.6535, 0.9488, 0.0422], ["O", 0.0699, 0.4172, 0.2822], ["O", 0.2663, 0.4191, 0.1961], ["Ge", 0.8214, 0.9926, 0.6206], ["O", 0.7809, 0.3343, 0.1693], ["O", 0.9562, 0.9433, 0.6449], ["Si", 0.6628, 0.7612, 0.8872], ["O", 0.6463, 0.1781, 0.1705], ["O", 0.8399, 0.3174, 0.5431], ["O", 0.4344, 0.4972, 0.3], ["Si", 0.3118, 0.441, 0.5283], ["O", 0.8112, 0.1317, 0.6365], ["O", 0.4821, 0.1271, 0.6695], ["Si", 0.4604, 0.0566, 0.9397], ["O", 0.1547, 0.871, 0.706], ["O", 0.4137, 0.1549, 0.1657], ["O", 0.1293, 0.2539, 0.1526], ["O", 0.6236, 0.9164, 0.1625]]}, "run_times": ["r²SCAN and HSE06 on the channel's crystal in our DFT code (4 atoms): 11 s on 16 vCPUs (Intel Xeon).", "melt, quench and vibrations of the glass with PET-MAD, 6 runs (120 atoms): 1,180 to 2,224 s each on 4 vCPUs (AMD EPYC, Intel Xeon).", "r²SCAN relaxation of the glass in our DFT code, 6 runs (120 atoms): 95 to 246 s each on 16 vCPUs (AMD EPYC, Intel Xeon).", "levels of the glass in our DFT code, once with HSE06 and twice with dielectric-dependent PBE0, 6 runs (120 atoms): 286 to 622 s each on 16 vCPUs (AMD EPYC).", "melt and quench of the insulator on the channel with PET-MAD, 10 runs (297 atoms): 707 to 2,420 s each on 16 vCPUs (AMD EPYC, Intel Xeon).", "r²SCAN relaxation of the stack in our DFT code, 10 runs (387 atoms): 380 to 1,516 s each on 16 vCPUs (AMD EPYC, Intel Xeon)."]}